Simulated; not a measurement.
{"formula": "NiPd5", "space_group": "Cmmm", "property": "magnetic ground state among collinear orders", "method": {"name": "r²SCAN", "program": "dft", "known_error": "On metals of V to Ni other than oxides and halides in our tests, it told rightly whether a magnet has a net moment or is an antiferromagnet in 82 of 96, made strong magnets' net moments 14% too large on average, and gave moments to 13 of 22 that have no magnetic order. Its competing phases and elements may have used any of our builds. Put on one zero, their energies agreed within 0.13 meV per atom in nine of ten, but about one magnetic run in fifty ended in another state."}, "notes": ["The moments are spins alone, and a site's is that within a sphere whose radius is about 0.4 of its atom's shortest bond.", "A label such as Pd1 counts that element's sites, in the structure's order.", "Moments that are too large can reverse the polarisation's sign, as they do in iron.", "In our tests r²SCAN made most magnetic metals' net moments too large, a few by over half. A weak moment can be several times too large, and even a large one may not be real."], "caution": "Some of these results are doubtful; see the notes after them.", "structure": {"cell": {"a": 3.839, "b": 11.561, "c": 3.899}, "sites": [["Ni", "2a", 0, 0, 0], ["Pd", "2c", 0.5, 0, 0.5], ["Pd", "4i", 0, 0.3383, 0], ["Pd", "4j", 0, 0.1641, 0.5]], "relaxed_in": "r²SCAN", "starting_structure": "a calculated one from the Alexandria database"}, "values": {"magnetic_order": "ferromagnetic", "kind_of_order_is_decided_in_this_method": true, "net_moment_μB_per_formula_unit": 2.76, "magnetisation_T": 0.37, "site_moments_μB": {"Ni": 1.26, "Pd1": 0.35, "Pd2": 0.32, "Pd3": 0.33}, "spin_polarisation_at_fermi_level_percent": -45, "list_of_orders": [{"order": "parallel spins", "energy_meV_per_magnetic_atom": 0}, {"order": "spins opposed in none of the Ni–Ni pairs at 3.84 Å, none at 3.89 Å and half at 6.10 Å", "energy_meV_per_magnetic_atom": 25}, {"order": "spins opposed in none of the Ni–Ni pairs at 3.84 Å, none at 3.89 Å and all at 6.10 Å", "energy_meV_per_magnetic_atom": 45}, {"order": "spins opposed in all of the Ni–Ni pairs at 3.84 Å, all at 3.89 Å and half at 6.10 Å", "energy_meV_per_magnetic_atom": 77}]}, "ground_state": {"method": "r²SCAN", "program": "dft", "energy_above_hull_meV_per_atom": 12}, "notes_on_the_results": {"notes": ["By their coarse meshes of k-points, the list's energies can be several meV off.", "The polarisation is averaged over about 0.1 eV, and is negative since it favours the minority spin.", "Another structure of this formula, one from Alexandria in space group P4/mmm, lies 8 meV per atom below the crystal.", "This is the lowest state found from nine collinear starts. The list's distances and energies, per Ni, are from rougher runs with fewer k-points, on the structure relaxed from parallel spins. With the two compared states relaxed and with the full k-points, the best other state of short period (spins opposed in none of the pairs at 3.84 Å, none at 3.89 Å and all at 6.10 Å) lies 35 meV per Ni higher. An order that turns over less often, as with two layers up and two down, or unevenly, as with one spin in four, lies closer to parallel spins, at +15.1 meV per Ni with the full k-points, but isn't counted as the best other state. The list leaves out further states, from +77 up.", "In its magnetic order, a distortion shifts atoms by up to 0.01 Å, which is averaged out in the structure that is given.", "The search for the ground state has two passes, and its times and messages cover both. That descent is used where it ends clearly lower. The competing phases had no such descent, so a magnetic one may have a lower state too, which would raise the crystal against it. Other runs, those with parallel spins too, may have ended in higher fillings of the orbitals with no warning, so the differences between the magnetic orders can be off either way.", "The filling of the orbitals can lower the symmetry, and so split sites and k-points that would be equivalent. The space group, polarity and names of k-points here are those of the structure with any slight distortion averaged out. To within 0.01 Å, the relaxed atoms themselves have the space group P2/m."]}}